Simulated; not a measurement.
{"formula": "Mg2CrTaO6", "space_group": "P2_1/m", "property": "effective masses", "method": {"name": "r²SCAN+U without spin–orbit coupling or phonons, as the bare bands' conductivity masses, averaged over each edge's carriers at 300 K", "program": "The DFT code and BoltzTraP2 26.3.1"}, "notes": ["A carrier's mass is the harmonic mean over directions.", "The distance to the next band is the least at one k-point, among the states within 0.1 eV of the edge.", "Spin–orbit coupling on its heavy atoms can change the masses markedly.", "The moments are held in their order, which a real crystal may have lost at 300 K. Another order, even of nearly the same energy, can halve or double a heavy mass.", "Values are capped at 50 mₑ. A heavier mass is only rough, and the interpolation's noise can make it far too light.", "These masses can depend strongly on the U, and with the same U two codes differed by a quarter in one of our tests. Real carriers in such a crystal may hop as small polarons, which are left out.", "The remaining notes are on the crystal's structure and ground state.", "In our tests on oxides, the gap in r²SCAN with a U missed measured ones by 0.5 eV on average, and was about as often too wide as too narrow.", "r²SCAN+U can choose the wrong magnetic order, or give one to a crystal that really has none."], "caution": "Some of these results are doubtful; see the notes after them.", "values": {"electron_mass_mₑ": 1.2, "electron_masses_by_direction_mₑ": {"at 12° from [101]": 0.7, "at 15° from [10−1]": 1.4, "along b": 2.2}, "electron_density_of_states_mass_mₑ": 1.2, "effective_density_of_conduction_states_at_300_K_per_cm3": 3.3e+19, "distance_to_the_next_conduction_band_of_its_spin_eV": 0.15, "hole_mass_mₑ": 3.9, "hole_masses_by_direction_mₑ": {"along b": 1.5, "along c": 12, "along a": "over 50"}, "hole_density_of_states_mass_mₑ": 6.0, "effective_density_of_valence_states_at_300_K_per_cm3": 3.7e+20, "distance_to_the_next_valence_band_of_its_spin_eV": 0.2}, "structure": {"cell": {"a": 5.109, "b": 7.505, "c": 5.321, "beta": 90.26}, "sites": [["Mg", "2e", 0.0126, 0.25, 0.4315], ["Mg", "2e", 0.4978, 0.25, 0.9592], ["Cr", "2a", 0, 0, 0], ["Ta", "2d", 0.5, 0, 0.5], ["O", "2e", 0.6313, 0.25, 0.5623], ["O", "2e", 0.8724, 0.25, 0.069], ["O", "4f", 0.1825, 0.067, 0.6822], ["O", "4f", 0.3227, 0.0675, 0.1876]], "relaxed_in": "r²SCAN+U (U = 1 eV on Cr)", "starting_structure": "a calculated one from the Alexandria database"}, "ground_state": {"method": "r²SCAN+U", "program": "dft", "energy_above_hull_meV_per_atom": 101, "magnetic_order": "antiferromagnetic"}, "notes_on_the_results": {"notes": ["Holes: 1.48 mₑ along b, 11.5 along c and over 3000 along a, with a harmonic mean of 3.93. Their density-of-states mass, with all bands and valleys, is 6.05 mₑ. At the edge's own wavevector, the next band of its spin lies 0.40 eV lower. Among the states within 0.1 eV of the edge, that vertical distance falls to about 0.20 eV.", "The magnetic cell is twice as large as the crystal's primitive cell. That folds the bands, so the next band can be the same one, brought from another wavevector."], "on_the_method": {"known_error": "We have no test on magnets or on bands as narrow as its holes', whose masses depend strongly on the functional and the U, and whose real carriers often hop as small polarons."}}, "run_times": {"this_property": ["r²SCAN+U single point with band energies, 6 runs (40 atoms, 96 k-points, spin-polarised): from 31 s (bands at 1 k-point) to 3.1 min (bands at 320 k-points) on 16 vCPUs (AMD EPYC), summing to 10 min.", "BoltzTraP2, band interpolation and Boltzmann transport (40 atoms, 18 bands, 533 irreducible k-points): 8 s on 4 vCPUs (AMD EPYC).", "Together these used 2.7 vCPU-hours."]}}